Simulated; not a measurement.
{"formula": "Ba2Ge", "space_group": "Pnma", "property": "point defect", "of": {"defect": "N on Ge's site"}, "method": {"name": "DD-RSH-CAM supercell at one k-point, with the atoms held where r²SCAN left them after a search in PBEsol, and corrected for its size", "program": "VASP 6.6.1, with our DFT code for the band gap and the permittivities, and pydefect 0.10.1 for the correction", "known_error": "Seventeen donors' levels were 0.19 eV from measured ones on average, but the six deeper than 0.1 eV were 0.4 off and the worst 1.7."}, "notes": ["Only the nearest neighbours are listed, so longer bonds may be left out.", "A shallow level's depth isn't the hybrid's own, since the model takes its mass and permittivity from the study in r²SCAN."], "caution": "Some of these results are doubtful; see the notes after them.", "structure": {"cell": {"a": 8.485, "b": 5.443, "c": 10.143}, "sites": [["Ba", "4c", 0.0173, 0.25, 0.1716], ["Ba", "4c", 0.1466, 0.25, 0.5846], ["Ge", "4c", 0.2491, 0.25, 0.9017]], "relaxed_in": "r²SCAN", "starting_structure": "a measured one from the Crystallography Open Database"}, "values": {"host_band_gap_eV": 0.19, "stable_charges": [1, 0], "further_charges_may_be_stable": true, "transition_levels": [{"charges": "+1/0", "above_valence_band_eV": 0.19, "below_conduction_band_eV": 0.0, "kind": "shallow donor"}]}, "ground_state": {"method": "r²SCAN", "program": "our DFT code", "energy_above_hull_meV_per_atom": 0, "magnetic_order": "none"}, "notes_on_the_results": {"notes": ["Those differ slightly, which adds to the error of any difference between the runs, and can by itself fail a check.", "Charges from +1 to −1 were calculated, in a supercell of 48 atoms whose images lie 13.2 Å apart. There, at one mean-value k-point, away from Γ, VASP relaxed eleven defect structures with PBEsol, and then, with r²SCAN, the best at each charge that the defect held. A relaxation stops, often at its first step in the second functional, once it is predicted to gain under 4 meV more in the first or 8 meV in the second, and that gain is counted. One that runs out of steps may have up to 50 meV left. The size correction (after Kumagai and Oba) uses a static permittivity of 25 to 38 by axis, from our DFT code's perturbation theory with r²SCAN. That functional gives this crystal a direct gap of only 0.19 eV, so the permittivity is a rough one, from a coarse k-mesh that avoids the points of high symmetry.", "VASP then ran DD-RSH-CAM on two of the defect's structures and on the perfect cell, with the atoms held. Those are the states that were stable in r²SCAN or might become so, and the hybrid hasn't tested any other charge. The valence-band top is the perfect cell's highest level, moved by r²SCAN's step from its k-point to the true top, and the gap of 0.2 eV is DD-RSH-CAM's by our DFT code. DD-RSH-CAM's share of exact exchange falls from 100% at short range to 6% at long range, which is the inverse of the crystal's electronic permittivity, and is half way between at 0.4 Å.", "As the Fermi level rises through the gap, the defect's charge goes from +1 to 0. (+1/0) is shallow: no deeper state of its electron was found, and a hydrogen-like model with a calculated band mass of 0.28 free-electron masses binds it by under 0.01 eV. No negative state was found to be stable in the gap.", "Counting from the valence-band top, the study from r²SCAN's energies, in HSE06's gap of 0.3 eV, has (+1/0) shallow, under 0.01 eV from the conduction-band bottom by a hydrogen-like model.", "At a charge of +1, it has 5 Ba at 2.73 to 2.93 Å, where Ge had 7 Ba at 3.33 to 3.61 Å (of which 2 Ba are now 4.40 Å away), and lies 0.6 Å off the site, and one Ba atom has moved 1.0 Å towards the defect's site.", "At a charge of −1 the extra electrons spread widely from each of the search's usual starting structures that settled in PBEsol, whose conduction band lies too low. So four distorted starting structures were relaxed again at a k-point where that band lies 0.28 eV higher. The lowest structure that kept those electrons localised gave no such state back at the usual k-point, with its atoms held. A DX centre isn't ruled out.", "The remaining notes are on the crystal's structure and ground state.", "In r²SCAN, a gap as narrow as this crystal's is often half the real one, or less."]}, "run_times": {"this_property": ["Our DFT code, r²SCAN DFPT permittivity and Born charges with their ground state (12 atoms, 90 k-points, further k-points of its own for the field's response): 1.8 min on 16 vCPUs (AMD EPYC).", "Our DFT code, RPA@r²SCAN dielectric matrix at one q-point with its ground state (12 atoms, 2 k-points, 1,954 empty bands, 150 eV screening cutoff): 72 s on 16 vCPUs (AMD EPYC).", "Our DFT code, DD-RSH-CAM single point (12 atoms, 32 k-points): 1.9 min on 32 vCPUs (AMD EPYC).", "Our DFT code, DD-RSH-CAM's screened stand-in single point with band energies, 2 runs (12 atoms, 32 k-points): 2.4 min (bands at 2 k-points) and 2.4 min (bands at 4 k-points) on 32 vCPUs (AMD EPYC).", "Our DFT code, r²SCAN single point, 2 runs (12 atoms): 12 s (24 k-points) and 19 s (90 k-points) on 4 vCPUs (AMD EPYC).", "Our DFT code, HSE06 single point with band energies, 2 runs (12 atoms, 32 k-points): 1.9 min (bands at 2 k-points) and 2.0 min (bands at 4 k-points) on 32 vCPUs (AMD EPYC).", "Our DFT code, r²SCAN single point with band energies (12 atoms, 54 k-points, bands at 4 k-points): 17 s on 4 vCPUs (AMD EPYC).", "Our DFT code, r²SCAN DFPT permittivity and Born charges with their ground state (12 atoms, 24 k-points): 3.1 min on 16 vCPUs (AMD EPYC).", "Our DFT code, r²SCAN DFPT Γ-point phonons with their ground state (12 atoms, 24 k-points): 9.8 min on 16 vCPUs (AMD EPYC).", "pydefect, finite-size charge corrections, 12 runs: 2 to 3 s each on 4 vCPUs (AMD EPYC), summing to 30 s.", "Its runs, timed or not, include those on the perfect crystal, and the semilocal search for the defect's structures."]}}